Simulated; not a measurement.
{"formula": "GaAl2Sb3", "space_group": "Cc", "property": "point defect", "of": {"defect": "Sb on Ga's site"}, "method": {"name": "DD-RSH-CAM supercell at one k-point, with the atoms held where r²SCAN+rVV10 left them after a search in PBEsol, and corrected for its size", "program": "Our DFT code for the hybrid's energies, with VASP 6.6.1 for the search and the defect's orbitals, our DFT code for the band gap and the permittivities, and pydefect 0.10.1 for the correction", "known_error": "This sort of defect wasn't checked systematically, but donors' levels deeper than 0.1 eV were 0.4 eV from measured ones on average, and anion vacancies' 0.2 eV. Those checks against measurement, and any on this hybrid's levels in the notes, took its energies from VASP, and weren't repeated with our DFT code's, which are used here."}, "notes": ["Charges from +2 to 0 were calculated, in a supercell of 48 atoms whose images lie 11.5 Å apart. There, at one mean-value k-point, away from Γ, VASP relaxed eight defect structures with PBEsol, and then, with r²SCAN+rVV10, the best at each charge that the defect held. A relaxation stops, often at its first step in the second functional, once it is predicted to gain under 4 meV more in the first or 8 meV in the second, and that gain is counted. One that runs out of steps may have up to 50 meV left. The size correction (after Kumagai and Oba) uses a static permittivity of 12.7 to 12.8 by axis.", "Only the nearest neighbours are listed, so longer bonds may be left out.", "The remaining notes are on the crystal's structure and ground state.", "The gap in r²SCAN+rVV10 is typically 20 to 30% too narrow, by our tests.", "With spin–orbit coupling a gap in r²SCAN+rVV10 is usually too narrow, so it needn't be nearer the real one than the gap without."], "caution": "Some of these results are doubtful; see the notes after them.", "structure": {"cell": {"a": 7.518, "b": 13.024, "c": 7.519, "beta": 109.38}, "sites": [["Ga", "4a", 0, 0.0828, 0], ["Al", "4a", -0.0003, 0.2496, 0.5], ["Al", "4a", 0.0005, 0.4165, 1.0003], ["Sb", "4a", 0.1244, 0.0826, 0.3736], ["Sb", "4a", 0.1244, 0.2489, 0.8752], ["Sb", "4a", 0.1266, 0.4166, 0.3756]], "relaxed_in": "r²SCAN+rVV10", "starting_structure": "a calculated one from the Alexandria database"}, "values": {"host_band_gap_eV": 1.64, "stable_charges": [2, 1, 0], "further_charges_may_be_stable": true, "transition_levels": [{"charges": "+2/+1", "above_valence_band_eV": 0.54, "below_conduction_band_eV": 1.1}, {"charges": "+1/0", "above_valence_band_eV": 0.85, "below_conduction_band_eV": 0.78}]}, "ground_state": {"method": "r²SCAN+rVV10", "program": "our DFT code", "energy_above_hull_meV_per_atom": 3, "magnetic_order": "none"}, "notes_on_the_results": {"notes": ["VASP then ran DD-RSH-CAM on three of the defect's structures and on the perfect cell, with the atoms held. Those are the states that were stable in r²SCAN or might become so, and the hybrid hasn't tested any other charge. The valence-band top is the perfect cell's highest level, moved by r²SCAN's step from its k-point to the true top, and the gap of 1.6 eV is DD-RSH-CAM's by our DFT code. These values leave out spin–orbit coupling, which narrows the ground state's gap by 0.21 eV. DD-RSH-CAM's share of exact exchange falls from 100% at short range to 9% at long range, which is the inverse of the crystal's electronic permittivity, and is half way between at 0.4 Å. Our DFT code then ran each of VASP's DD-RSH-CAM supercells again, with its own PAW files, starting from VASP's spins, and sought no other spin. The hybrid's energies and forces, the potentials for its size corrections and the perfect cell's levels are all our DFT code's. VASP's runs give only the shapes and heights of the defect's orbitals, which decide whether a state counts, and the atoms' shares of the spin.", "As the Fermi level rises through the gap, the defect's charge goes from +2 to +1, then 0. (+2/+1) lies 0.54 eV above the valence-band top and 1.10 eV below the conduction-band bottom. (+1/0) lies 0.85 eV above the valence-band top and 0.78 eV below the conduction-band bottom. No negative state was found to be stable in the gap.", "Counting from the valence-band top, the study from r²SCAN+rVV10's energies, in HSE06's gap of 1.6 eV, has (+2/+1) at 0.43 eV; (+1/0) at 0.79 eV. That puts (+2/+1) 1.15 eV and (+1/0) 0.79 eV below HSE06's conduction-band bottom.", "At a charge of +2, it has 4 Sb at 2.84 Å, where Ga had 4 Sb at 2.65 Å. At a charge of +1, with one unpaired electron and 84% of the atoms' spin on five Sb, it has 4 Sb at 2.88 to 2.91 Å, where Ga had 4 Sb at 2.65 Å. At a charge of 0, it has 4 Sb at 2.90 to 2.98 Å, where Ga had 4 Sb at 2.65 Å.", "No run was made at a negative charge, since the search stops where PBEsol shows no level of the defect's own for more electrons, so such a state isn't ruled out."]}, "run_times": {"this_property": ["Our DFT code, r²SCAN DFPT permittivity and Born charges with their ground state (12 atoms, 4×4×4 k-mesh, 6×6×6 k-mesh for the density and further k-points of its own for the field's response): 4.2 min on 16 vCPUs (AMD EPYC).", "Our DFT code, RPA@r²SCAN dielectric matrix at one q-point with its ground state (12 atoms, 1 k-point, 1,449 empty bands, 150 eV screening cutoff): 29 s on 16 vCPUs (AMD EPYC).", "Our DFT code, DD-RSH-CAM single point (12 atoms, 36 k-points): 2.4 min on 16 vCPUs (AMD EPYC).", "Our DFT code, DD-RSH-CAM's screened stand-in single point with band energies (12 atoms, 36 k-points, bands at 3 k-points): 3.2 min on 16 vCPUs (AMD EPYC).", "Our DFT code, r²SCAN single point, 2 runs (12 atoms): 10 s (3×3×3 k-mesh) and 43 s (5×5×5 k-mesh) on 4 vCPUs.", "Our DFT code, r²SCAN single point with band energies (12 atoms, 3×3×3 k-mesh, bands at 76 k-points): 12 s on 16 vCPUs (Intel Xeon).", "Our DFT code, r²SCAN single point with band energies, 4 runs (12 atoms): from 11 s (3×3×3 k-mesh, bands at 9 k-points) to 20 s (4×4×4 k-mesh, bands at 4 k-points) on 4 vCPUs (AMD EPYC), summing to 67 s.", "Our DFT code, HSE06 single point with band energies (12 atoms, 36 k-points, bands at 2 k-points): 2.2 min on 16 vCPUs (AMD EPYC).", "Our DFT code, r²SCAN DFPT Γ-point phonons, permittivity and Born charges with their ground state (12 atoms, 4×4×4 k-mesh, 6×6×6 k-mesh for the density and further k-points of its own for the field's response): 4.3 min on 16 vCPUs (AMD EPYC).", "pydefect, finite-size charge corrections, 10 runs: 2 to 7 s each on 4 vCPUs (Intel Xeon), summing to 25 s.", "Our DFT code, DD-RSH-CAM single point of a supercell, 4 runs (48 atoms, 1 k-point): from 2.5 min (spin-polarised) to 5.6 min on 4 vCPUs (Intel Xeon), summing to 15 min.", "Its runs, timed or not, include those on the perfect crystal, and the semilocal search for the defect's structures."]}}